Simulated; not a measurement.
{"series": "Ti in place of Ru at the grain boundaries of RuAl (CsCl type)", "what_changes": "the boundary", "about": "These values are gathered from the members' own records, and the series may have further members that aren't given here. A pair of members is compared in the methods that have both. The methods disagree on it if two put it in opposite orders, each by more than any stated margin, and it's otherwise too close to tell if one is within that margin. Signs are counted likewise. A percentage is null where the mean size is within the margin. Agreement between methods doesn't show that they're right.", "quantities": [{"quantity": "segregation energy, in eV: the guest's lowest form at the boundary less its lowest in the bulk, so negative where it's bound", "methods_and_checks": ["r²SCAN relaxations, from a learned potential's search, with the other methods as single points on those structures, scaled to their own lattices. They're at 0 K, with one guest in a small periodic cell. A guest is kept to its named sort of site, in the bulk too, though it may prefer another. In our tests on 6 cases in conducting compounds, twice the area moved the lowest segregation energy by 0.03 eV on average (3% of the mean size, and at most 0.05 eV), and the change in the work of separation by 0.02 eV on average (2% of the mean size, and at most 0.03 eV). Harder searches on other potentials found a form over 0.05 eV lower, in the bulk or at the boundary, in 1 of 20 random cases, and on the faces in 1 of 20. The wider cells were of NiAl, RuAl and TiN, the searches were in those, ZrN and TaN, and neither had a silicide or an antisite. Too few measurements could be compared to pass or fail our segregation energies in conducting compounds. Against the only one, a loosely measured free energy in NiAl, r²SCAN bound the guest too strongly, by 438% of the measured size."], "members": [{"member": "Σ3 (112)[1-10] symmetric tilt boundary", "note": "In r²SCAN, at the boundary, the cell without the guest is magnetic, which may be an artefact.", "r²SCAN": -0.82, "PBEsol": -0.84, "RPBE": -0.76}, {"member": "Σ5 (210)[001] symmetric tilt boundary", "r²SCAN": -1.92, "PBEsol": -1.91, "RPBE": -1.78}, {"member": "Σ5 (310)[001] symmetric tilt boundary", "r²SCAN": -1.5, "PBEsol": -1.55, "RPBE": -1.42}, {"member": "Σ7 (321)[-111] symmetric tilt boundary", "r²SCAN": -0.61, "PBEsol": -0.67, "RPBE": -0.6}, {"member": "Σ3 (111)[1-10] symmetric tilt boundary", "r²SCAN": -0.67, "PBEsol": -0.74, "RPBE": -0.66}, {"member": "Σ9 (221)[1-10] symmetric tilt boundary", "r²SCAN": -0.94, "PBEsol": -0.96, "RPBE": -0.89}], "agreement": {"margin": 0.05, "all methods": {"on_each_member's_sign": {"agree": 6, "disagree": 0}, "on_each_pair's_order": {"agree": 15, "disagree": 0}}, "PBEsol against r²SCAN": {"on_each_member's_sign": {"agree": 6, "disagree": 0}, "on_each_pair's_order": {"agree": 15, "disagree": 0}, "mean_difference": -0.035, "mean_absolute_difference_as_percent_of_the_mean_size": 3.6, "mean_absolute_difference_in_changes_between_members_as_percent_of_their_mean_size": 6.0}, "RPBE against r²SCAN": {"on_each_member's_sign": {"agree": 6, "disagree": 0}, "on_each_pair's_order": {"agree": 15, "disagree": 0}, "mean_difference": 0.0583, "mean_absolute_difference_as_percent_of_the_mean_size": 5.4, "mean_absolute_difference_in_changes_between_members_as_percent_of_their_mean_size": 9.5}}}, {"quantity": "change in the ideal work of separation, in eV for each guest, when the boundary is parted into two free faces, with the guest in its lowest form on or just under either face", "methods_and_checks": ["r²SCAN relaxations, from a learned potential's search, with the other methods as single points on those structures, scaled to their own lattices. They're at 0 K, with one guest in a small periodic cell. A guest is kept to its named sort of site, in the bulk too, though it may prefer another. In our tests on 6 cases in conducting compounds, twice the area moved the lowest segregation energy by 0.03 eV on average (3% of the mean size, and at most 0.05 eV), and the change in the work of separation by 0.02 eV on average (2% of the mean size, and at most 0.03 eV). Harder searches on other potentials found a form over 0.05 eV lower, in the bulk or at the boundary, in 1 of 20 random cases, and on the faces in 1 of 20. The wider cells were of NiAl, RuAl and TiN, the searches were in those, ZrN and TaN, and neither had a silicide or an antisite. Too few measurements could be compared to pass or fail our changes to cohesion in conducting compounds. r²SCAN had the right sign for 0 of 2 guests that mechanical tests find to strengthen NiAl's boundaries, or for 2 of 2 with the guest left where the cut finds it. No other compound was checked."], "members": [{"member": "Σ3 (112)[1-10] symmetric tilt boundary", "note": "In r²SCAN, at the boundary, the cell without the guest is magnetic, which may be an artefact. In r²SCAN, on the faces, the cell without the guest is magnetic, which may be an artefact.", "r²SCAN": -1.39, "PBEsol": -1.65, "RPBE": -1.32}, {"member": "Σ5 (210)[001] symmetric tilt boundary", "note": "In r²SCAN, on the faces, the cell without the guest is magnetic, which may be an artefact.", "r²SCAN": -0.42, "PBEsol": -0.46, "RPBE": -0.42}, {"member": "Σ5 (310)[001] symmetric tilt boundary", "note": "In r²SCAN, PBEsol and RPBE, on the faces, the cell without the guest is magnetic, and the guest can change its moments.", "r²SCAN": -0.61, "PBEsol": -0.63, "RPBE": -0.51}, {"member": "Σ7 (321)[-111] symmetric tilt boundary", "note": "In r²SCAN, on the faces, the cell without the guest is magnetic, which may be an artefact.", "r²SCAN": -0.31, "PBEsol": -0.52, "RPBE": -0.35}, {"member": "Σ3 (111)[1-10] symmetric tilt boundary", "note": "A form that counts on the faces moves three or more of the host's atoms by over 0.6 Å in this narrow cell, so its energy may depend on the coverage. In r²SCAN, PBEsol and RPBE, on the faces, the cell without the guest is magnetic, and the guest can change its moments. So its faces are metastable, and the value of a guest that disturbs them is unsure by up to about 0.8 eV. ", "r²SCAN": -1.63, "PBEsol": -2.17, "RPBE": -1.74}, {"member": "Σ9 (221)[1-10] symmetric tilt boundary", "note": "In r²SCAN, PBEsol and RPBE, on the faces, the cell without the guest is magnetic, and the guest can change its moments. So its faces are metastable, and the value of a guest that disturbs them is unsure by up to about 0.4 eV.", "r²SCAN": -1.33, "PBEsol": -2.08, "RPBE": -1.57}], "agreement": {"margin": 0.05, "all methods": {"on_each_member's_sign": {"agree": 6, "disagree": 0}, "on_each_pair's_order": {"agree": 13, "disagree": 2}}, "PBEsol against r²SCAN": {"on_each_member's_sign": {"agree": 6, "disagree": 0}, "on_each_pair's_order": {"agree": 13, "disagree": 2}, "mean_difference": -0.303, "mean_absolute_difference_as_percent_of_the_mean_size": 32.0, "mean_absolute_difference_in_changes_between_members_as_percent_of_their_mean_size": 50.8}, "RPBE against r²SCAN": {"on_each_member's_sign": {"agree": 6, "disagree": 0}, "on_each_pair's_order": {"agree": 14, "disagree": 1}, "mean_difference": -0.0367, "mean_absolute_difference_as_percent_of_the_mean_size": 9.8, "mean_absolute_difference_in_changes_between_members_as_percent_of_their_mean_size": 22.3}}}]}